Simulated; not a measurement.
{"formula": "NbCo5Ga4", "space_group": "P4/mmm", "property": "Bader charges", "method": {"name": "r²SCAN, with Bader's analysis of the density", "program": "our DFT code", "known_error": "In our tests on over 100 crystals, our DFT code's and VASP's mean charges of an element differed by 0.01 e in the median, and by about 0.3 e at most, in perchlorates, where our DFT code's match a calculation with all the electrons."}, "notes": ["Sites are numbered by element in the order of the structure's list, and are given only where an element's atoms differ by 0.05 e or more.", "A Bader charge is not an oxidation state: in a salt it's usually smaller, and in an alloy it also counts how the atoms share the space.", "Our own script averages the atoms' charges, and gives any maximum of the density on a bond between two like atoms of a non-metal or metalloid to those atoms.", "Electrons between the atoms, as in an electride, count as an atom's unless the density has a maximum there.", "The remaining notes are on the crystal's structure and ground state.", "r²SCAN puts the magnetic metals Cr, Fe and Co too low in energy beside many of their compounds, so one that has been made can seem unstable, most of all where that element is among its competing phases.", "r²SCAN can give a metal moments that are too large, or that the real one lacks, and can choose the wrong order."], "caution": "The crystal's structure or ground state is in some doubt; see the notes after the results.", "structure": {"cell": {"a": 2.883, "c": 14.81}, "sites": [["Nb", "1a", 0, 0, 0], ["Co", "1d", 0.5, 0.5, 0.5], ["Co", "2h", 0.5, 0.5, 0.1157], ["Co", "2h", 0.5, 0.5, 0.3104], ["Ga", "2g", 0, 0, 0.2116], ["Ga", "2g", 0, 0, 0.4041]], "relaxed_in": "r²SCAN", "starting_structure": "a calculated one from the Alexandria database"}, "values": {"mean_charges_e": {"Nb": 0.91, "Co": -0.4, "Ga": 0.28}, "charges_of_unlike_sites_e": {"Co1": -0.32, "Co2": -0.52, "Co3": -0.32, "Ga1": 0.24, "Ga2": 0.31}, "mean_basin_volumes_Å3": {"Nb": 13.8, "Co": 12.4, "Ga": 11.7}}, "ground_state": {"method": "r²SCAN", "program": "our DFT code", "energy_above_hull_meV_per_atom": 67, "magnetic_order": "antiferromagnetic"}, "notes_on_the_results": {"notes": ["The remaining notes are on the crystal's structure and ground state.", "In its magnetic order, a distortion strains the crystal by up to 2.5%, which is averaged out in the structure that is given."]}, "run_times": {"this_property": ["Our DFT code, r²SCAN single point with Bader charges (20 atoms, 392 k-points, spin-polarised): 2.5 min on 16 vCPUs (AMD EPYC)."]}}